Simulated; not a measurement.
{"series": "Wet etching by HF, with 3 further water molecules: A bond under the dimer of a nine-atom cage cut from Si(100) and capped with H", "what_changes": "the centre's groups", "about": "These values are gathered from the members' own records, and the series may have further members that aren't given here. A pair of members is compared in the methods that have both. The methods disagree on it if two put it in opposite orders, each by more than any stated margin, and it's otherwise too close to tell if one is within that margin. Signs are counted likewise. A percentage is null where the mean size is within the margin. Agreement between methods doesn't show that they're right.", "quantities": [{"quantity": "the free-energy barrier at 25 °C, in kJ/mol, as the largest rise from the separate reactants, their complex or an intermediate", "methods_and_checks": ["Each cluster is a free molecule, whose name gives the bond that breaks after a dash, or as atoms 1 and 2 of its SMILES, and one step's rate isn't a film's etch rate. The functionals' values are def2-TZVPD single points by PySCF 2.15.1, in SMD water unless another continuum is named, on B3LYP-D4's structures, which a learned potential proposed, and with B3LYP-D4's vibrations. Any CCSD(T) is Psi4 1.11's DLPNO, with MP2's correction to the basis limit and ωB97M-V's solvation. The separate reactants are the cluster alone, and the etchant with its waters, each at 1 mol/L but for water, which is pure. Every method's barrier is along the path whose top is the lowest found by ωB97M-V, though it may start from a minimum beside that path, and every method's highest free energy is on that same path, which needn't be the lowest by the other methods. These calculations missed their check against measurements. ωB97M-V's barriers are 13 kJ/mol (17%) off on average for molecules in water, and order 49 of 53 clearly different pairs rightly, but its differences are about as far off as the measured ones are large. Against films' etch rates it's 27 kJ/mol (30%) off for Si, Ge and their compounds, and 44 (54%) too low for metals' oxides. It orders only 24 of 35 clear pairs of films rightly, and wrongly makes nitride faster than silica in dilute HF, and Ge slower than Si in H₂O₂."], "members": [{"member": "SiH–Si under the dimer of a nine-atom cage cut from Si(100) and capped with H", "note": "Direct. Its record lists a doubt.", "ωB97M-V": 114.5, "PBE0-D3(BJ)": 121.9, "r²SCAN-D4": 115.2, "LC-ωPBE-D3(BJ)": 134.9, "ωB97M-V in C-PCM": 130.3}, {"member": "Si(OH)–Si under the dimer of a nine-atom cage cut from Si(100) and capped with H", "note": "Associative.", "ωB97M-V": 72.8, "PBE0-D3(BJ)": 78.4, "r²SCAN-D4": 74.2, "LC-ωPBE-D3(BJ)": 93.8, "ωB97M-V in C-PCM": 85.7}, {"member": "SiF–Si under the dimer of a nine-atom cage cut from Si(100) and capped with H", "note": "Associative. Its record lists a doubt.", "ωB97M-V": 81.8, "PBE0-D3(BJ)": 89.7, "r²SCAN-D4": 82.2, "LC-ωPBE-D3(BJ)": 100.4, "ωB97M-V in C-PCM": 96.7}], "agreement": {"margin": 4.0, "all methods": {"on_each_member's_sign": {"agree": 3, "disagree": 0}, "on_each_pair's_order": {"agree": 3, "disagree": 0}}, "PBE0-D3(BJ) against ωB97M-V": {"on_each_member's_sign": {"agree": 3, "disagree": 0}, "on_each_pair's_order": {"agree": 3, "disagree": 0}, "mean_difference": 6.97, "mean_absolute_difference_as_percent_of_the_mean_size": 7.8, "mean_absolute_difference_in_changes_between_members_as_percent_of_their_mean_size": 5.5}, "r²SCAN-D4 against ωB97M-V": {"on_each_member's_sign": {"agree": 3, "disagree": 0}, "on_each_pair's_order": {"agree": 3, "disagree": 0}, "mean_difference": 0.833, "mean_absolute_difference_as_percent_of_the_mean_size": 0.9, "mean_absolute_difference_in_changes_between_members_as_percent_of_their_mean_size": 2.4}, "LC-ωPBE-D3(BJ) against ωB97M-V": {"on_each_member's_sign": {"agree": 3, "disagree": 0}, "on_each_pair's_order": {"agree": 3, "disagree": 0}, "mean_difference": 20.0, "mean_absolute_difference_as_percent_of_the_mean_size": 22.3, "mean_absolute_difference_in_changes_between_members_as_percent_of_their_mean_size": 5.8}, "ωB97M-V in C-PCM against ωB97M-V": {"on_each_member's_sign": {"agree": 3, "disagree": 0}, "on_each_pair's_order": {"agree": 3, "disagree": 0}, "mean_difference": 14.5, "mean_absolute_difference_as_percent_of_the_mean_size": 16.2, "mean_absolute_difference_in_changes_between_members_as_percent_of_their_mean_size": 7.0}}}, {"quantity": "the path's highest free energy above the separate reactants at 25 °C, in kJ/mol", "methods_and_checks": ["Each cluster is a free molecule, whose name gives the bond that breaks after a dash, or as atoms 1 and 2 of its SMILES, and one step's rate isn't a film's etch rate. The functionals' values are def2-TZVPD single points by PySCF 2.15.1, in SMD water unless another continuum is named, on B3LYP-D4's structures, which a learned potential proposed, and with B3LYP-D4's vibrations. Any CCSD(T) is Psi4 1.11's DLPNO, with MP2's correction to the basis limit and ωB97M-V's solvation. The separate reactants are the cluster alone, and the etchant with its waters, each at 1 mol/L but for water, which is pure. Every method's barrier is along the path whose top is the lowest found by ωB97M-V, though it may start from a minimum beside that path, and every method's highest free energy is on that same path, which needn't be the lowest by the other methods. These calculations missed their check against measurements. ωB97M-V's barriers are 13 kJ/mol (17%) off on average for molecules in water, and order 49 of 53 clearly different pairs rightly, but its differences are about as far off as the measured ones are large. Against films' etch rates it's 27 kJ/mol (30%) off for Si, Ge and their compounds, and 44 (54%) too low for metals' oxides. It orders only 24 of 35 clear pairs of films rightly, and wrongly makes nitride faster than silica in dilute HF, and Ge slower than Si in H₂O₂."], "members": [{"member": "SiH–Si under the dimer of a nine-atom cage cut from Si(100) and capped with H", "ωB97M-V": 114.5, "PBE0-D3(BJ)": 121.9, "r²SCAN-D4": 115.2, "LC-ωPBE-D3(BJ)": 134.9, "ωB97M-V in C-PCM": 130.3}, {"member": "Si(OH)–Si under the dimer of a nine-atom cage cut from Si(100) and capped with H", "ωB97M-V": 72.8, "PBE0-D3(BJ)": 78.4, "r²SCAN-D4": 74.2, "LC-ωPBE-D3(BJ)": 93.8, "ωB97M-V in C-PCM": 85.7}, {"member": "SiF–Si under the dimer of a nine-atom cage cut from Si(100) and capped with H", "ωB97M-V": 81.8, "PBE0-D3(BJ)": 89.7, "r²SCAN-D4": 82.2, "LC-ωPBE-D3(BJ)": 100.4, "ωB97M-V in C-PCM": 96.7}], "agreement": {"margin": 4.0, "all methods": {"on_each_member's_sign": {"agree": 3, "disagree": 0}, "on_each_pair's_order": {"agree": 3, "disagree": 0}}, "PBE0-D3(BJ) against ωB97M-V": {"on_each_member's_sign": {"agree": 3, "disagree": 0}, "on_each_pair's_order": {"agree": 3, "disagree": 0}, "mean_difference": 6.97, "mean_absolute_difference_as_percent_of_the_mean_size": 7.8, "mean_absolute_difference_in_changes_between_members_as_percent_of_their_mean_size": 5.5}, "r²SCAN-D4 against ωB97M-V": {"on_each_member's_sign": {"agree": 3, "disagree": 0}, "on_each_pair's_order": {"agree": 3, "disagree": 0}, "mean_difference": 0.833, "mean_absolute_difference_as_percent_of_the_mean_size": 0.9, "mean_absolute_difference_in_changes_between_members_as_percent_of_their_mean_size": 2.4}, "LC-ωPBE-D3(BJ) against ωB97M-V": {"on_each_member's_sign": {"agree": 3, "disagree": 0}, "on_each_pair's_order": {"agree": 3, "disagree": 0}, "mean_difference": 20.0, "mean_absolute_difference_as_percent_of_the_mean_size": 22.3, "mean_absolute_difference_in_changes_between_members_as_percent_of_their_mean_size": 5.8}, "ωB97M-V in C-PCM against ωB97M-V": {"on_each_member's_sign": {"agree": 3, "disagree": 0}, "on_each_pair's_order": {"agree": 3, "disagree": 0}, "mean_difference": 14.5, "mean_absolute_difference_as_percent_of_the_mean_size": 16.2, "mean_absolute_difference_in_changes_between_members_as_percent_of_their_mean_size": 7.0}}}, {"quantity": "the free energy of the whole reaction with the neutral reagent, between separate molecules with no explicit water at 25 °C, in kJ/mol", "methods_and_checks": ["Each cluster is a free molecule, whose name gives the bond that breaks after a dash, or as atoms 1 and 2 of its SMILES, and one step's rate isn't a film's etch rate. The functionals' values are def2-TZVPD single points by PySCF 2.15.1, in SMD water unless another continuum is named, on B3LYP-D4's structures, which a learned potential proposed, and with B3LYP-D4's vibrations. Any CCSD(T) is Psi4 1.11's DLPNO, with MP2's correction to the basis limit and ωB97M-V's solvation. The separate reactants are the cluster alone, and the etchant with its waters, each at 1 mol/L but for water, which is pure.", "Against eight measured equilibria, ωB97M-V's net reactions are 28 kJ/mol (109%) too favourable for the four in which HF replaces a borate's OH, and 6 (47%) off on average for the rest.", "Against the NBS tables (Wagman et al., J. Phys. Chem. Ref. Data 11, Suppl. 2, 1982), ωB97M-V in SMD hydrates a lone HF 14 kJ/mol (43%) too weakly, and a water 4 kJ/mol (16%) too strongly, which by itself makes the side with HF too high."], "members": [{"member": "SiH–Si under the dimer of a nine-atom cage cut from Si(100) and capped with H", "ωB97M-V": -68.8, "PBE0-D3(BJ)": -48.1, "r²SCAN-D4": -63.9, "LC-ωPBE-D3(BJ)": -55.7, "CCSD(T)": -58.0, "ωB97M-V in C-PCM": -68.0}, {"member": "Si(OH)–Si under the dimer of a nine-atom cage cut from Si(100) and capped with H", "ωB97M-V": -105.1, "PBE0-D3(BJ)": -81.9, "r²SCAN-D4": -100.0, "LC-ωPBE-D3(BJ)": -91.3, "CCSD(T)": -94.1, "ωB97M-V in C-PCM": -105.2}, {"member": "SiF–Si under the dimer of a nine-atom cage cut from Si(100) and capped with H", "ωB97M-V": -106.0, "PBE0-D3(BJ)": -83.6, "r²SCAN-D4": -103.0, "LC-ωPBE-D3(BJ)": -91.3, "CCSD(T)": -97.1, "ωB97M-V in C-PCM": -106.4}], "agreement": {"margin": 4.0, "all methods": {"on_each_member's_sign": {"agree": 3, "disagree": 0}, "on_each_pair's_order": {"agree": 2, "disagree": 0, "too_close_to_tell": 1}}, "PBE0-D3(BJ) against ωB97M-V": {"on_each_member's_sign": {"agree": 3, "disagree": 0}, "on_each_pair's_order": {"agree": 2, "disagree": 0, "too_close_to_tell": 1}, "mean_difference": 22.1, "mean_absolute_difference_as_percent_of_the_mean_size": 23.7, "mean_absolute_difference_in_changes_between_members_as_percent_of_their_mean_size": 6.7}, "r²SCAN-D4 against ωB97M-V": {"on_each_member's_sign": {"agree": 3, "disagree": 0}, "on_each_pair's_order": {"agree": 2, "disagree": 0, "too_close_to_tell": 1}, "mean_difference": 4.33, "mean_absolute_difference_as_percent_of_the_mean_size": 4.6, "mean_absolute_difference_in_changes_between_members_as_percent_of_their_mean_size": 5.6}, "LC-ωPBE-D3(BJ) against ωB97M-V": {"on_each_member's_sign": {"agree": 3, "disagree": 0}, "on_each_pair's_order": {"agree": 2, "disagree": 0, "too_close_to_tell": 1}, "mean_difference": 13.9, "mean_absolute_difference_as_percent_of_the_mean_size": 14.9, "mean_absolute_difference_in_changes_between_members_as_percent_of_their_mean_size": 4.3}, "CCSD(T) against ωB97M-V": {"on_each_member's_sign": {"agree": 3, "disagree": 0}, "on_each_pair's_order": {"agree": 2, "disagree": 0, "too_close_to_tell": 1}, "mean_difference": 10.2, "mean_absolute_difference_as_percent_of_the_mean_size": 11.0, "mean_absolute_difference_in_changes_between_members_as_percent_of_their_mean_size": 5.6}, "ωB97M-V in C-PCM against ωB97M-V": {"on_each_member's_sign": {"agree": 3, "disagree": 0}, "on_each_pair's_order": {"agree": 2, "disagree": 0, "too_close_to_tell": 1}, "mean_difference": 0.1, "mean_absolute_difference_as_percent_of_the_mean_size": 0.5, "mean_absolute_difference_in_changes_between_members_as_percent_of_their_mean_size": 3.2}}}]}